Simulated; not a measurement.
{"formula": "CuAuIn2Te4", "space_group": "I-4", "property": "electronic permittivity and Born charges", "method": {"name": "HSE06 perturbation theory, with the ions held, on the structure from r²SCAN+rVV10", "program": "dft", "known_error": "In our tests of HSE06 on 19 crystals without moments, the electronic permittivity was typically 2% from the measured one, and at worst 35% too low."}, "notes": ["The structure's stability wasn't tested in HSE06.", "The remaining notes are on the crystal's structure and ground state.", "r²SCAN+rVV10 puts Cu's and Ag's filled d levels too high, so such a compound's gap is typically 0.6 to 1.1 eV too narrow, and can close."], "caution": "Some of these results are doubtful; see the notes after them.", "values": {"electronic_permittivity": null, "refractive_index": null, "principal_refractive_indices": null, "birefringence": null, "reflectance_below_the_gap": null, "electronic_polarisability_Å3_per_formula_unit": null, "electronic_permittivity_tensor": null, "born_charges_e": null}, "structure": {"cell": {"a": 6.293, "c": 12.62}, "sites": [["Cu", "2a", 0, 0, 0], ["Au", "2c", 0, 0.5, 0.25], ["In", "2b", 0, 0, 0.5], ["In", "2d", 0, 0.5, 0.75], ["Te", "8g", 0.2267, 0.2386, 0.1202]], "relaxed_in": "r²SCAN+rVV10", "starting_structure": "a calculated one from the Open Quantum Materials Database"}, "ground_state": {"method": "r²SCAN+rVV10", "program": "dft", "energy_above_hull_meV_per_atom": 25, "magnetic_order": "none"}, "notes_on_the_results": {"notes": ["The numbers that follow are only as calculated, and are too unsure to count as results. The response to a field didn't converge with the k-points of our usual mesh, and no finer one was run.", "Electronic permittivity ε∞, with the ions held: 9.81 in the plane of a and b and 9.53 along c, with a mean of 9.72. Well below the gap and above the vibrations, the mean gives a refractive index of 3.117, and the birefringence is 0.046, with the lower index for a field along c.", "Born charges in e, as means over directions: Cu +0.96, Au +1.63, In1 +2.81, In2 +2.82, Te −2.05 (principal values −2.68, −1.84 and −1.64).", "Where the gap without exact exchange is narrow or closed, as it is here, HSE06's electronic permittivity can be far off.", "Spin–orbit coupling closes the gap in r²SCAN+rVV10, so these values, which leave it out, may be far off."]}, "run_times": {"this_property": ["HSE06 single point (8 atoms, 32 k-points): 17 s on 16 vCPUs (AMD EPYC).", "HSE06 DFPT permittivity and Born charges with their ground state (8 atoms, 32 k-points): 15 min on 16 vCPUs (AMD EPYC).", "Together these used 4.0 vCPU-hours."]}}